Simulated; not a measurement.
{"formula": "MnV2O5", "space_group": "Cmcm", "property": "magnetic ground state among collinear orders", "method": {"name": "r²SCAN+U (U = 1.7 eV on Mn and 1 eV on V)", "program": "dft", "known_error": "On oxides and halides with a U in our tests, it told rightly whether a magnet has a net moment or is an antiferromagnet in 158 of 184, missed measured ordered moments by 0.3 μB on average, and gave an order to 10 of 11 that really have none. Its competing phases and elements may have used one too. Put on one zero, their energies agreed within 0.13 meV per atom in nine of ten, but about one magnetic run in fifty ended in another state."}, "notes": ["The moments are spins alone, and a site's is that within a sphere whose radius is about 0.4 of its atom's shortest bond.", "A label such as O2 counts that element's sites, in the structure's order.", "In our tests on oxides, the gap in r²SCAN with a U missed measured ones by 0.5 eV on average, and was about as often too wide as too narrow."], "caution": "Some of these results are doubtful; see the notes after them.", "structure": {"cell": {"a": 3.771, "b": 9.567, "c": 10.141}, "sites": [["Mn", "4c", 0, 0.1856, 0.25], ["V", "8f", 0, 0.1395, 0.5698], ["O", "4c", 0, 0.7813, 0.25], ["O", "8f", 0, 0.0354, 0.1117], ["O", "8f", 0, 0.3055, 0.0594]], "relaxed_in": "r²SCAN+U (U = 1.7 eV on Mn and 1 eV on V)", "starting_structure": "a calculated one from the Alexandria database"}, "values": {"magnetic_order": "antiferromagnetic", "kind_of_order_is_decided_in_this_method": true, "net_moment_μB_per_formula_unit": 0.0, "site_moments_μB": {"Mn": [3.94, -3.94], "V": [0.87, -0.87], "O2": [0.1, -0.1]}, "list_of_orders": [{"order": "the ground state's order (spins opposed in none of the V–V pairs at 3.02 Å, half of the Mn–V pairs at 3.12 Å, none at 3.26 Å, none at 3.61 Å, none of the V–V pairs at 3.65 Å and all at 3.78 Å)", "energy_meV_per_magnetic_atom": -11.4}, {"order": "parallel spins", "energy_meV_per_magnetic_atom": 0}, {"order": "spins opposed in none of the V–V pairs at 3.02 Å, half of the Mn–V pairs at 3.12 Å, 1/4 at 3.26 Å, 1/4 at 3.61 Å, half of the V–V pairs at 3.65 Å and all at 3.78 Å", "energy_meV_per_magnetic_atom": 4.7}, {"order": "spins opposed in none of the V–V pairs at 3.02 Å, half of the Mn–V pairs at 3.12 Å, all at 3.26 Å, all at 3.61 Å, none of the V–V pairs at 3.65 Å and all at 3.78 Å (0.7 μB on V)", "energy_meV_per_magnetic_atom": 60}, {"order": "Mn opposed to V (spins opposed in none of the V–V pairs at 3.02 Å, all of the Mn–V pairs at 3.12 Å, all at 3.26 Å, all at 3.61 Å, none of the V–V pairs at 3.65 Å and none at 3.78 Å) (0.7 μB on V)", "energy_meV_per_magnetic_atom": 76}]}, "ground_state": {"method": "r²SCAN+U", "program": "dft", "energy_above_hull_meV_per_atom": 24}, "notes_on_the_results": {"notes": ["By their coarse meshes of k-points, the list's energies can be several meV off.", "Spins are parallel out to 3.02 Å, and opposed in half of the Mn–V pairs at 3.11 Å and in half of the V–V pairs at 3.17 Å. The spins form (110) layers 1.1 to 2.4 Å apart, two up and two down. The pairs that O bridges at over 140° are Mn–O–V at 3.61 Å (150°), all parallel; and V–O–V at 3.77 Å (148°), all opposed.", "This is the lowest state found from 17 collinear starts. The list's distances and energies, per Mn or V atom, are from rougher runs with fewer k-points, on the structure relaxed from parallel spins. With the two compared states relaxed and with the full k-points, this state lies 12.4 meV per Mn or V atom below parallel spins. The list leaves out further states, from +7.1 up.", "The electrons with a U may settle in several states, and this is the lowest that a search found in this cell."]}}